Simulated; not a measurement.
{"material": "amorphous Be₂Nb₂O₇ on 4H-SiC", "family": "amorphous insulators on GaN and silicon carbide", "design": {"channel": "4H-SiC", "host": "Nb", "guest": "Be", "share": 0.5, "nitrogen": 0}, "what": "one periodic stack of amorphous Be₂Nb₂O₇ and 4H-SiC(0001), with two interfaces", "formula": "Be20Nb20C120H24O82Si120", "method": "Quenched from the melt with the learned potential PET-MAD, and partly relaxed in r²SCAN with the channel's inner planes held. The barriers use this stack's line-up, HSE06 edges for the channel, and dielectric-dependent PBE0 edges for the vibrating glass. The channel is two mirrored halves, whose backs are capped with hydrogen and face each other across a gap.", "check_against_measurements": {"summary": "Barriers for holes were compared with 18 photoemission values from three groups, mostly of simple oxides on GaN. A change of insulator within one group's values was 0.63 eV off, against 1.03 eV for predicting no change, but among the metal oxides alone it was hardly better than predicting no change. Barriers for electrons failed the same check (1.6 eV off, no better than no change), and oxynitrides, the interface's own dipole and the other properties are unchecked.", "properties": {"barrier for holes": {"bar": "missed, with an error in a change of 0.63 eV, where 0.5 was allowed and predicting no change gives 1.03", "least_change_taken_as_resolved": "0.65 eV"}}, "failed": {"barrier for electrons": "an error in a change of 1.63 eV, against a bar of 0.50 and 1.60 for predicting no change"}}, "known_limit": "Against 12 measured cases on GaN and SiC, ten of this method's conduction edges were within about 0.8 eV, as often high as low. MgO's was about 3 eV too low, and that of an oxide of Al and Ti 1.5 eV too high. So a change in the barrier for electrons between insulators was no better than predicting none.", "caveats": ["By our own rule, a cell is partly crystallised if its cations' strongest Bragg peak is over half a perfect crystal's. Glassy ones have 0.15 to 0.4 of it, and some lie between.", "The hybrid's gaps of these glasses can miss those of real films by about 2 eV either way. Silica's is 9.9 eV against a measured 8.9 (Afanas'ev and Stesmans, 2000), and MgO's barriers on GaN are 2.3 eV for holes and 0.1 for electrons, against a measured 1.2 and 2.8 (Supardan and colleagues, 2019)."], "quench_ps": 14.7, "partly_crystallised": false, "strongest_bragg_peak_of_the_cations": 0.221, "barriers_ev": {"electrons": -0.762, "holes": 3.183}, "r2scan_gap_at_one_k_point_ev": 1.322, "largest_force_left_ev_angstrom": 0.059, "structure_from_learned_potential": {"lattice_angstrom": [[9.228, 5.328, 0.0], [-9.228, 5.328, 0.0], [0.0, 0.0, 46.195]], "sites_fractional": [["Si", 0.9955, 0.5007, 0.5938], ["Si", 0.1695, 0.8404, 0.594], ["Si", 0.9996, 0.0072, 0.5926], ["Si", 0.163, 0.3339, 0.5942], ["Si", 0.3314, 0.6711, 0.594], ["Si", 0.3336, 0.1677, 0.5927], ["Si", 0.4975, 0.5021, 0.5932], ["Si", 0.6661, 0.8374, 0.592], ["Si", 0.5002, 0.9997, 0.5938], ["Si", 0.6679, 0.3347, 0.5944], ["Si", 0.8337, 0.6767, 0.5948], ["Si", 0.8347, 0.1703, 0.5918], ["C", 0.1639, 0.6687, 0.5808], ["C", 0.3362, 0.0028, 0.5791], ["C", 0.1678, 0.1697, 0.5795], ["C", 0.3307, 0.5024, 0.5806], ["C", 0.4988, 0.8342, 0.5792], ["C", 0.5007, 0.3364, 0.5805], ["C", 0.6652, 0.669, 0.5799], ["C", 0.8321, 0.0024, 0.5784], ["C", 0.6655, 0.1668, 0.5796], ["C", 0.8319, 0.5067, 0.5806], ["C", 0.001, 0.839, 0.5803], ["C", 0.9998, 0.3379, 0.5787], ["Si", 0.166, 0.6667, 0.5394], ["Si", 0.334, 0.0004, 0.5388], ["Si", 0.1667, 0.1669, 0.5388], ["Si", 0.3324, 0.5003, 0.5393], ["Si", 0.4997, 0.8336, 0.5387], ["Si", 0.5004, 0.3338, 0.5392], ["Si", 0.6665, 0.6667, 0.5389], ["Si", 0.833, 0.0004, 0.5382], ["Si", 0.6661, 0.1664, 0.539], ["Si", 0.8331, 0.5015, 0.5395], ["Si", 0.0003, 0.8341, 0.5392], ["Si", 0.0001, 0.3344, 0.5387], ["C", 0.1667, 0.5, 0.5252], ["C", 0.3333, 0.8333, 0.5252], ["C", 0.1667, 1.0, 0.5252], ["C", 0.3333, 0.3333, 0.5252], ["C", 0.5, 0.6667, 0.5252], ["C", 0.5, 0.1667, 0.5252], ["C", 0.6667, 0.5, 0.5252], ["C", 0.8333, 0.8333, 0.5252], ["C", 0.6667, 1.0, 0.5252], ["C", 0.8333, 0.3333, 0.5252], ["C", 0.0, 0.6667, 0.5252], ["C", 0.0, 0.1667, 0.5252], ["Si", 0.1667, 0.5, 0.4842], ["Si", 0.3333, 0.8333, 0.4842], ["Si", 0.1667, 1.0, 0.4842], ["Si", 0.3333, 0.3333, 0.4842], ["Si", 0.5, 0.6667, 0.4842], ["Si", 0.5, 0.1667, 0.4842], ["Si", 0.6667, 0.5, 0.4842], ["Si", 0.8333, 0.8333, 0.4842], ["Si", 0.6667, 1.0, 0.4842], ["Si", 0.8333, 0.3333, 0.4842], ["Si", 0.0, 0.6667, 0.4842], ["Si", 0.0, 0.1667, 0.4842], ["C", 0.1667, 0.6667, 0.4706], ["C", 0.3333, 0.0, 0.4706], ["C", 0.1667, 0.1667, 0.4706], ["C", 0.3333, 0.5, 0.4706], ["C", 0.5, 0.8333, 0.4706], ["C", 0.5, 0.3333, 0.4706], ["C", 0.6667, 0.6667, 0.4706], ["C", 0.8333, 0.0, 0.4706], ["C", 0.6667, 0.1667, 0.4706], ["C", 0.8333, 0.5, 0.4706], ["C", 0.0, 0.8333, 0.4706], ["C", 0.0, 0.3333, 0.4706], ["Si", 0.1667, 0.6667, 0.4297], ["Si", 0.3333, 0.0, 0.4297], ["Si", 0.1667, 0.1667, 0.4297], ["Si", 0.3333, 0.5, 0.4297], ["Si", 0.5, 0.8333, 0.4297], ["Si", 0.5, 0.3333, 0.4297], ["Si", 0.6667, 0.6667, 0.4297], ["Si", 0.8333, 0.0, 0.4297], ["Si", 0.6667, 0.1667, 0.4297], ["Si", 0.8333, 0.5, 0.4297], ["Si", 0.0, 0.8333, 0.4297], ["Si", 0.0, 0.3333, 0.4297], ["C", 1.0, 0.5, 0.4162], ["C", 0.1667, 0.8333, 0.4162], ["C", 0.0, 0.0, 0.4162], ["C", 0.1667, 0.3333, 0.4162], ["C", 0.3333, 0.6667, 0.4162], ["C", 0.3333, 0.1667, 0.4162], ["C", 0.5, 0.5, 0.4162], ["C", 0.6667, 0.8333, 0.4162], ["C", 0.5, 1.0, 0.4162], ["C", 0.6667, 0.3333, 0.4162], ["C", 0.8333, 0.6667, 0.4162], ["C", 0.8333, 0.1667, 0.4162], ["Si", 1.0, 0.5, 0.3752], ["Si", 0.1667, 0.8333, 0.3752], ["Si", 0.0, 0.0, 0.3752], ["Si", 0.1667, 0.3333, 0.3752], ["Si", 0.3333, 0.6667, 0.3752], ["Si", 0.3333, 0.1667, 0.3752], ["Si", 0.5, 0.5, 0.3752], ["Si", 0.6667, 0.8333, 0.3752], ["Si", 0.5, 1.0, 0.3752], ["Si", 0.6667, 0.3333, 0.3752], ["Si", 0.8333, 0.6667, 0.3752], ["Si", 0.8333, 0.1667, 0.3752], ["C", 0.1667, 0.6667, 0.3616], ["C", 0.3333, 0.0, 0.3616], ["C", 0.1667, 0.1667, 0.3616], ["C", 0.3333, 0.5, 0.3616], ["C", 0.5, 0.8333, 0.3616], ["C", 0.5, 0.3333, 0.3616], ["C", 0.6667, 0.6667, 0.3616], ["C", 0.8333, 0.0, 0.3616], ["C", 0.6667, 0.1667, 0.3616], ["C", 0.8333, 0.5, 0.3616], ["C", 0.0, 0.8333, 0.3616], ["C", 0.0, 0.3333, 0.3616], ["H", 0.1667, 0.6667, 0.3384], ["H", 0.3333, 0.0, 0.3384], ["H", 0.1667, 0.1667, 0.3384], ["H", 0.3333, 0.5, 0.3384], ["H", 0.5, 0.8333, 0.3384], ["H", 0.5, 0.3333, 0.3384], ["H", 0.6667, 0.6667, 0.3384], ["H", 0.8333, 0.0, 0.3384], ["H", 0.6667, 0.1667, 0.3384], ["H", 0.8333, 0.5, 0.3384], ["H", 0.0, 0.8333, 0.3384], ["H", 0.0, 0.3333, 0.3384], ["Si", 0.9994, 0.4995, 0.9996], ["Si", 0.1612, 0.8282, 0.9988], ["Si", 0.0027, 0.0067, 0.9989], ["Si", 0.1676, 0.3355, 0.001], ["Si", 0.3311, 0.669, 0.9998], ["Si", 0.3341, 0.1733, 0.0], ["Si", 0.4996, 0.5036, 0.0008], ["Si", 0.6625, 0.8338, 0.9999], ["Si", 0.4979, 0.003, 0.9981], ["Si", 0.6642, 0.3337, 0.001], ["Si", 0.8352, 0.6705, 0.9998], ["Si", 0.8325, 0.1695, 0.9996], ["C", 0.1649, 0.6659, 0.0139], ["C", 0.3292, 0.0005, 0.0119], ["C", 0.1674, 0.17, 0.0144], ["C", 0.3334, 0.5039, 0.0141], ["C", 0.4973, 0.8356, 0.0133], ["C", 0.5002, 0.3373, 0.0145], ["C", 0.6677, 0.6692, 0.0133], ["C", 0.8318, 0.0009, 0.0124], ["C", 0.665, 0.1671, 0.0137], ["C", 0.8338, 0.502, 0.0133], ["C", 0.0004, 0.8369, 0.0131], ["C", 1.0, 0.3344, 0.0137], ["Si", 0.1665, 0.6665, 0.0544], ["Si", 0.3323, 0.9998, 0.0535], ["Si", 0.1668, 0.167, 0.0546], ["Si", 0.3333, 0.5008, 0.0546], ["Si", 0.4994, 0.8339, 0.0541], ["Si", 0.4999, 0.3339, 0.0548], ["Si", 0.6671, 0.6671, 0.0543], ["Si", 0.833, 0.0001, 0.0538], ["Si", 0.6662, 0.1662, 0.0543], ["Si", 0.8337, 0.5006, 0.0542], ["Si", 0.0005, 0.8342, 0.054], ["Si", 1.0, 0.3336, 0.0544], ["C", 0.1667, 0.5, 0.068], ["C", 0.3333, 0.8333, 0.068], ["C", 0.1667, 1.0, 0.068], ["C", 0.3333, 0.3333, 0.068], ["C", 0.5, 0.6667, 0.068], ["C", 0.5, 0.1667, 0.068], ["C", 0.6667, 0.5, 0.068], ["C", 0.8333, 0.8333, 0.068], ["C", 0.6667, 1.0, 0.068], ["C", 0.8333, 0.3333, 0.068], ["C", 0.0, 0.6667, 0.068], ["C", 0.0, 0.1667, 0.068], ["Si", 0.1667, 0.5, 0.109], ["Si", 0.3333, 0.8333, 0.109], ["Si", 0.1667, 1.0, 0.109], ["Si", 0.3333, 0.3333, 0.109], ["Si", 0.5, 0.6667, 0.109], ["Si", 0.5, 0.1667, 0.109], ["Si", 0.6667, 0.5, 0.109], ["Si", 0.8333, 0.8333, 0.109], ["Si", 0.6667, 1.0, 0.109], ["Si", 0.8333, 0.3333, 0.109], ["Si", 0.0, 0.6667, 0.109], ["Si", 0.0, 0.1667, 0.109], ["C", 0.1667, 0.6667, 0.1227], ["C", 0.3333, 0.0, 0.1227], ["C", 0.1667, 0.1667, 0.1227], ["C", 0.3333, 0.5, 0.1227], ["C", 0.5, 0.8333, 0.1227], ["C", 0.5, 0.3333, 0.1227], ["C", 0.6667, 0.6667, 0.1227], ["C", 0.8333, 0.0, 0.1227], ["C", 0.6667, 0.1667, 0.1227], ["C", 0.8333, 0.5, 0.1227], ["C", 0.0, 0.8333, 0.1227], ["C", 0.0, 0.3333, 0.1227], ["Si", 0.1667, 0.6667, 0.1635], ["Si", 0.3333, 0.0, 0.1635], ["Si", 0.1667, 0.1667, 0.1635], ["Si", 0.3333, 0.5, 0.1635], ["Si", 0.5, 0.8333, 0.1635], ["Si", 0.5, 0.3333, 0.1635], ["Si", 0.6667, 0.6667, 0.1635], ["Si", 0.8333, 0.0, 0.1635], ["Si", 0.6667, 0.1667, 0.1635], ["Si", 0.8333, 0.5, 0.1635], ["Si", 0.0, 0.8333, 0.1635], ["Si", 0.0, 0.3333, 0.1635], ["C", 1.0, 0.5, 0.177], ["C", 0.1667, 0.8333, 0.177], ["C", 0.0, 0.0, 0.177], ["C", 0.1667, 0.3333, 0.177], ["C", 0.3333, 0.6667, 0.177], ["C", 0.3333, 0.1667, 0.177], ["C", 0.5, 0.5, 0.177], ["C", 0.6667, 0.8333, 0.177], ["C", 0.5, 1.0, 0.177], ["C", 0.6667, 0.3333, 0.177], ["C", 0.8333, 0.6667, 0.177], ["C", 0.8333, 0.1667, 0.177], ["Si", 1.0, 0.5, 0.218], ["Si", 0.1667, 0.8333, 0.218], ["Si", 0.0, 0.0, 0.218], ["Si", 0.1667, 0.3333, 0.218], ["Si", 0.3333, 0.6667, 0.218], ["Si", 0.3333, 0.1667, 0.218], ["Si", 0.5, 0.5, 0.218], ["Si", 0.6667, 0.8333, 0.218], ["Si", 0.5, 1.0, 0.218], ["Si", 0.6667, 0.3333, 0.218], ["Si", 0.8333, 0.6667, 0.218], ["Si", 0.8333, 0.1667, 0.218], ["C", 0.1667, 0.6667, 0.2317], ["C", 0.3333, 0.0, 0.2317], ["C", 0.1667, 0.1667, 0.2317], ["C", 0.3333, 0.5, 0.2317], ["C", 0.5, 0.8333, 0.2317], ["C", 0.5, 0.3333, 0.2317], ["C", 0.6667, 0.6667, 0.2317], ["C", 0.8333, 0.0, 0.2317], ["C", 0.6667, 0.1667, 0.2317], ["C", 0.8333, 0.5, 0.2317], ["C", 0.0, 0.8333, 0.2317], ["C", 0.0, 0.3333, 0.2317], ["H", 0.1667, 0.6667, 0.2548], ["H", 0.3333, 0.0, 0.2548], ["H", 0.1667, 0.1667, 0.2548], ["H", 0.3333, 0.5, 0.2548], ["H", 0.5, 0.8333, 0.2548], ["H", 0.5, 0.3333, 0.2548], ["H", 0.6667, 0.6667, 0.2548], ["H", 0.8333, 0.0, 0.2548], ["H", 0.6667, 0.1667, 0.2548], ["H", 0.8333, 0.5, 0.2548], ["H", 0.0, 0.8333, 0.2548], ["H", 0.0, 0.3333, 0.2548], ["O", 0.469, 0.3214, 0.7524], ["O", 0.6348, 0.8151, 0.9648], ["O", 0.9916, 0.177, 0.6769], ["O", 0.9747, 0.4845, 0.6293], ["Nb", 0.4381, 0.4739, 0.835], ["O", 0.5174, 0.3754, 0.9171], ["Nb", 0.4102, 0.4369, 0.7356], ["Be", 0.658, 0.2566, 0.6855], ["O", 0.8756, 0.6839, 0.8905], ["O", 0.4835, 0.3836, 0.8074], ["O", 0.5581, 0.932, 0.8488], ["O", 0.8522, 0.1854, 0.6271], ["O", 0.1683, 0.0137, 0.865], ["O", 0.7676, 0.2171, 0.7665], ["Nb", 0.5038, 0.5649, 0.6674], ["O", 0.1113, 0.6548, 0.9179], ["Nb", 0.2682, 0.7779, 0.7602], ["Nb", 0.8485, 0.0403, 0.7685], ["O", 0.8049, 0.2825, 0.6736], ["O", 0.8911, 0.6073, 0.8147], ["O", 0.4986, 0.8403, 0.91], ["O", 0.9592, 0.3175, 0.9082], ["O", 0.5013, 0.1498, 0.6763], ["Be", 0.0841, 0.0389, 0.9357], ["Nb", 0.504, 0.7004, 0.9349], ["O", 0.2702, 0.9357, 0.7375], ["O", 0.3621, 0.3219, 0.8624], ["Nb", 0.6848, 0.5475, 0.8916], ["Be", 0.842, 0.6982, 0.6645], ["Nb", 0.5598, 0.8722, 0.8102], ["O", 0.646, 0.8694, 0.7693], ["O", 0.5588, 0.6228, 0.7382], ["O", 0.7614, 0.0534, 0.8065], ["Nb", 0.8238, 0.3722, 0.7408], ["O", 0.0919, 0.8008, 0.777], ["O", 0.0403, 0.8931, 0.9217], ["Nb", 0.9879, 0.0236, 0.7001], ["O", 0.3778, 0.0251, 0.9107], ["O", 0.3502, 0.6956, 0.6292], ["Be", 0.5152, 0.8309, 0.6403], ["Nb", 0.4396, 0.9303, 0.8811], ["O", 0.8428, 0.1888, 0.9648], ["O", 0.9474, 0.9449, 0.7756], ["O", 0.1568, 0.5913, 0.7804], ["O", 0.1408, 0.7849, 0.9639], ["O", 0.6965, 0.2606, 0.8235], ["O", 0.1425, 0.3117, 0.6285], ["Be", 0.9994, 0.181, 0.6402], ["O", 0.7893, 0.4783, 0.9231], ["O", 0.1796, 0.9973, 0.6806], ["O", 0.655, 0.174, 0.9188], ["O", 0.974, 0.6667, 0.6738], ["Nb", 0.9683, 0.7077, 0.9312], ["O", 0.2058, 0.1758, 0.9168], ["Be", 0.5455, 0.7538, 0.7473], ["O", 0.9737, 0.0183, 0.6276], ["Nb", 0.3285, 0.3493, 0.9399], ["Nb", 0.8388, 0.309, 0.9337], ["O", 0.2716, 0.1224, 0.7849], ["O", 0.4677, 0.1198, 0.8616], ["O", 0.4897, 0.5034, 0.6291], ["Nb", 0.3128, 0.1419, 0.8835], ["O", 0.3197, 0.6675, 0.9636], ["O", 0.6799, 0.5989, 0.677], ["O", 0.6824, 0.3349, 0.7155], ["Be", 0.9274, 0.2747, 0.6883], ["O", 0.0011, 0.8528, 0.7217], ["O", 0.8463, 0.6803, 0.9642], ["O", 0.3418, 0.1569, 0.628], ["O", 0.2427, 0.435, 0.8246], ["O", 0.1879, 0.8591, 0.6286], ["O", 0.1873, 0.3435, 0.9654], ["O", 0.9479, 0.3636, 0.8114], ["O", 0.1302, 0.6636, 0.725], ["O", 0.3527, 0.5162, 0.9195], ["O", 0.4907, 0.5103, 0.9652], ["O", 0.6595, 0.3298, 0.9662], ["Be", 0.4142, 0.2672, 0.7832], ["O", 0.3463, 0.2073, 0.9654], ["Be", 0.1034, 0.5312, 0.7063], ["O", 0.5019, 0.6806, 0.8164], ["O", 0.0186, 0.5384, 0.8632], ["Be", 0.1643, 0.6481, 0.9511], ["Be", 0.509, 0.0753, 0.9347], ["O", 0.2728, 0.4331, 0.7607], ["Nb", 0.3438, 0.0236, 0.6554], ["O", 0.0187, 0.2239, 0.776], ["Be", 0.9512, 0.6559, 0.7836], ["Be", 0.3041, 0.6952, 0.6646], ["Nb", 0.1328, 0.4126, 0.7921], ["Be", 0.1307, 0.6475, 0.8845], ["O", 0.4938, 0.9755, 0.6299], ["O", 0.4035, 0.876, 0.7927], ["O", 0.6679, 0.8442, 0.6283], ["Nb", 0.1212, 0.8062, 0.6992], ["O", 0.5979, 0.5884, 0.8595], ["O", 0.2986, 0.8394, 0.6774], ["O", 0.8343, 0.7173, 0.6296], ["O", 0.4769, 0.7279, 0.6719], ["O", 0.8508, 0.0262, 0.726], ["O", 0.0178, 0.0277, 0.9647], ["Nb", 0.141, 0.9917, 0.7595], ["Be", 0.8358, 0.8743, 0.64], ["Be", 0.6366, 0.3892, 0.9387], ["O", 0.6856, 0.3246, 0.6286], ["O", 0.1524, 0.5618, 0.6748], ["Be", 0.6056, 0.2475, 0.8497], ["O", 0.8687, 0.5366, 0.7602], ["O", 0.3749, 0.4231, 0.6944], ["Nb", 0.8706, 0.4614, 0.8375], ["O", 0.9822, 0.3782, 0.7169], ["O", 0.2715, 0.7766, 0.8711], ["O", 0.1412, 0.1218, 0.7297], ["O", 0.7002, 0.4037, 0.864], ["O", 0.4933, 0.0053, 0.9637], ["Be", 0.0331, 0.5733, 0.6567], ["O", 0.4025, 0.7507, 0.7413], ["Be", 0.8123, 0.3044, 0.6402], ["O", 0.0079, 0.5022, 0.9638], ["O", 0.8727, 0.8673, 0.6737], ["O", 0.6405, 0.6719, 0.9156], ["Be", 0.7826, 0.2172, 0.8029]]}, "structure_after_r2scan": {"lattice_angstrom": [[9.228, 5.328, 0.0], [-9.228, 5.328, 0.0], [0.0, 0.0, 46.195]], "sites_fractional": [["Si", 0.9984, 0.4999, 0.5933], ["Si", 0.1692, 0.8361, 0.5933], ["Si", 0.9992, 0.0023, 0.5922], ["Si", 0.1624, 0.3297, 0.5942], ["Si", 0.3313, 0.6675, 0.5935], ["Si", 0.334, 0.1646, 0.5926], ["Si", 0.4978, 0.4988, 0.593], ["Si", 0.6671, 0.8345, 0.5918], ["Si", 0.5001, 0.9964, 0.5934], ["Si", 0.6698, 0.3302, 0.5948], ["Si", 0.8338, 0.6715, 0.5943], ["Si", 0.8357, 0.1674, 0.5914], ["C", 0.166, 0.6672, 0.58], ["C", 0.3362, 0.0002, 0.5791], ["C", 0.1681, 0.1663, 0.5796], ["C", 0.3307, 0.499, 0.5809], ["C", 0.4994, 0.8315, 0.5793], ["C", 0.5019, 0.3334, 0.5809], ["C", 0.6654, 0.666, 0.58], ["C", 0.8327, 0.9996, 0.5783], ["C", 0.6659, 0.1636, 0.5796], ["C", 0.8318, 0.5024, 0.5808], ["C", 0.0008, 0.835, 0.5801], ["C", 0.0003, 0.3351, 0.5788], ["Si", 0.1665, 0.6666, 0.539], ["Si", 0.3341, 1.0, 0.5386], ["Si", 0.1668, 0.1664, 0.5388], ["Si", 0.3322, 0.4996, 0.5393], ["Si", 0.4999, 0.8332, 0.5385], ["Si", 0.5007, 0.3333, 0.5392], ["Si", 0.6664, 0.6662, 0.5388], ["Si", 0.833, 0.9999, 0.5381], ["Si", 0.6661, 0.1658, 0.5388], ["Si", 0.8327, 0.5006, 0.5394], ["Si", 0.0002, 0.8334, 0.539], ["Si", 0.0003, 0.334, 0.5386], ["C", 0.1667, 0.5, 0.5252], ["C", 0.3333, 0.8333, 0.5252], ["C", 0.1667, 1.0, 0.5252], ["C", 0.3333, 0.3333, 0.5252], ["C", 0.5, 0.6667, 0.5252], ["C", 0.5, 0.1667, 0.5252], ["C", 0.6667, 0.5, 0.5252], ["C", 0.8333, 0.8333, 0.5252], ["C", 0.6667, 1.0, 0.5252], ["C", 0.8333, 0.3333, 0.5252], ["C", 0.0, 0.6667, 0.5252], ["C", 0.0, 0.1667, 0.5252], ["Si", 0.1667, 0.5, 0.4842], ["Si", 0.3333, 0.8333, 0.4842], ["Si", 0.1667, 1.0, 0.4842], ["Si", 0.3333, 0.3333, 0.4842], ["Si", 0.5, 0.6667, 0.4842], ["Si", 0.5, 0.1667, 0.4842], ["Si", 0.6667, 0.5, 0.4842], ["Si", 0.8333, 0.8333, 0.4842], ["Si", 0.6667, 1.0, 0.4842], ["Si", 0.8333, 0.3333, 0.4842], ["Si", 0.0, 0.6667, 0.4842], ["Si", 0.0, 0.1667, 0.4842], ["C", 0.1667, 0.6667, 0.4706], ["C", 0.3333, 0.0, 0.4706], ["C", 0.1667, 0.1667, 0.4706], ["C", 0.3333, 0.5, 0.4706], ["C", 0.5, 0.8333, 0.4706], ["C", 0.5, 0.3333, 0.4706], ["C", 0.6667, 0.6667, 0.4706], ["C", 0.8333, 0.0, 0.4706], ["C", 0.6667, 0.1667, 0.4706], ["C", 0.8333, 0.5, 0.4706], ["C", 0.0, 0.8333, 0.4706], ["C", 0.0, 0.3333, 0.4706], ["Si", 0.1667, 0.6667, 0.4297], ["Si", 0.3333, 0.0, 0.4297], ["Si", 0.1667, 0.1667, 0.4297], ["Si", 0.3333, 0.5, 0.4297], ["Si", 0.5, 0.8333, 0.4297], ["Si", 0.5, 0.3333, 0.4297], ["Si", 0.6667, 0.6667, 0.4297], ["Si", 0.8333, 0.0, 0.4297], ["Si", 0.6667, 0.1667, 0.4297], ["Si", 0.8333, 0.5, 0.4297], ["Si", 0.0, 0.8333, 0.4297], ["Si", 0.0, 0.3333, 0.4297], ["C", 1.0, 0.5, 0.4162], ["C", 0.1667, 0.8333, 0.4162], ["C", 0.0, 0.0, 0.4162], ["C", 0.1667, 0.3333, 0.4162], ["C", 0.3333, 0.6667, 0.4162], ["C", 0.3333, 0.1667, 0.4162], ["C", 0.5, 0.5, 0.4162], ["C", 0.6667, 0.8333, 0.4162], ["C", 0.5, 1.0, 0.4162], ["C", 0.6667, 0.3333, 0.4162], ["C", 0.8333, 0.6667, 0.4162], ["C", 0.8333, 0.1667, 0.4162], ["Si", 1.0, 0.5, 0.3752], ["Si", 0.1667, 0.8333, 0.3752], ["Si", 0.0, 0.0, 0.3752], ["Si", 0.1667, 0.3333, 0.3752], ["Si", 0.3333, 0.6667, 0.3752], ["Si", 0.3333, 0.1667, 0.3752], ["Si", 0.5, 0.5, 0.3752], ["Si", 0.6667, 0.8333, 0.3752], ["Si", 0.5, 1.0, 0.3752], ["Si", 0.6667, 0.3333, 0.3752], ["Si", 0.8333, 0.6667, 0.3752], ["Si", 0.8333, 0.1667, 0.3752], ["C", 0.1667, 0.6667, 0.3616], ["C", 0.3333, 0.0, 0.3616], ["C", 0.1667, 0.1667, 0.3616], ["C", 0.3333, 0.5, 0.3616], ["C", 0.5, 0.8333, 0.3616], ["C", 0.5, 0.3333, 0.3616], ["C", 0.6667, 0.6667, 0.3616], ["C", 0.8333, 0.0, 0.3616], ["C", 0.6667, 0.1667, 0.3616], ["C", 0.8333, 0.5, 0.3616], ["C", 0.0, 0.8333, 0.3616], ["C", 0.0, 0.3333, 0.3616], ["H", 0.1667, 0.6667, 0.3384], ["H", 0.3333, 0.0, 0.3384], ["H", 0.1667, 0.1667, 0.3384], ["H", 0.3333, 0.5, 0.3384], ["H", 0.5, 0.8333, 0.3384], ["H", 0.5, 0.3333, 0.3384], ["H", 0.6667, 0.6667, 0.3384], ["H", 0.8333, 0.0, 0.3384], ["H", 0.6667, 0.1667, 0.3384], ["H", 0.8333, 0.5, 0.3384], ["H", 0.0, 0.8333, 0.3384], ["H", 0.0, 0.3333, 0.3384], ["Si", 0.9988, 0.4968, 0.0005], ["Si", 0.1615, 0.8259, 0.9989], ["Si", 0.003, 0.0037, 0.9989], ["Si", 0.168, 0.3324, 0.0011], ["Si", 0.3319, 0.6665, 0.9999], ["Si", 0.3352, 0.1705, 0.0006], ["Si", 0.4997, 0.501, 0.001], ["Si", 0.6628, 0.831, 0.0002], ["Si", 0.4988, 0.0003, 0.9987], ["Si", 0.6651, 0.3335, 0.0011], ["Si", 0.8353, 0.6676, 0.0001], ["Si", 0.8315, 0.1661, 0.0006], ["C", 0.1656, 0.6639, 0.0138], ["C", 0.3298, 0.998, 0.0119], ["C", 0.1674, 0.1672, 0.0143], ["C", 0.3333, 0.5014, 0.0139], ["C", 0.4979, 0.8332, 0.0133], ["C", 0.5005, 0.3356, 0.0145], ["C", 0.6677, 0.6666, 0.0132], ["C", 0.832, 0.9983, 0.0124], ["C", 0.665, 0.1657, 0.0138], ["C", 0.8344, 0.5006, 0.0136], ["C", 0.0006, 0.8348, 0.0129], ["C", 0.0004, 0.3319, 0.0136], ["Si", 0.1666, 0.6662, 0.0545], ["Si", 0.3321, 0.9993, 0.0537], ["Si", 0.1668, 0.1665, 0.0547], ["Si", 0.3332, 0.5003, 0.0547], ["Si", 0.4994, 0.8334, 0.0542], ["Si", 0.5, 0.3338, 0.0549], ["Si", 0.667, 0.6665, 0.0544], ["Si", 0.8329, 0.9994, 0.054], ["Si", 0.666, 0.166, 0.0544], ["Si", 0.8338, 0.5003, 0.0545], ["Si", 0.0005, 0.8339, 0.0541], ["Si", 0.0002, 0.3332, 0.0546], ["C", 0.1667, 0.5, 0.068], ["C", 0.3333, 0.8333, 0.068], ["C", 0.1667, 1.0, 0.068], ["C", 0.3333, 0.3333, 0.068], ["C", 0.5, 0.6667, 0.068], ["C", 0.5, 0.1667, 0.068], ["C", 0.6667, 0.5, 0.068], ["C", 0.8333, 0.8333, 0.068], ["C", 0.6667, 1.0, 0.068], ["C", 0.8333, 0.3333, 0.068], ["C", 0.0, 0.6667, 0.068], ["C", 0.0, 0.1667, 0.068], ["Si", 0.1667, 0.5, 0.109], ["Si", 0.3333, 0.8333, 0.109], ["Si", 0.1667, 1.0, 0.109], ["Si", 0.3333, 0.3333, 0.109], ["Si", 0.5, 0.6667, 0.109], ["Si", 0.5, 0.1667, 0.109], ["Si", 0.6667, 0.5, 0.109], ["Si", 0.8333, 0.8333, 0.109], ["Si", 0.6667, 1.0, 0.109], ["Si", 0.8333, 0.3333, 0.109], ["Si", 0.0, 0.6667, 0.109], ["Si", 0.0, 0.1667, 0.109], ["C", 0.1667, 0.6667, 0.1227], ["C", 0.3333, 0.0, 0.1227], ["C", 0.1667, 0.1667, 0.1227], ["C", 0.3333, 0.5, 0.1227], ["C", 0.5, 0.8333, 0.1227], ["C", 0.5, 0.3333, 0.1227], ["C", 0.6667, 0.6667, 0.1227], ["C", 0.8333, 0.0, 0.1227], ["C", 0.6667, 0.1667, 0.1227], ["C", 0.8333, 0.5, 0.1227], ["C", 0.0, 0.8333, 0.1227], ["C", 0.0, 0.3333, 0.1227], ["Si", 0.1667, 0.6667, 0.1635], ["Si", 0.3333, 0.0, 0.1635], ["Si", 0.1667, 0.1667, 0.1635], ["Si", 0.3333, 0.5, 0.1635], ["Si", 0.5, 0.8333, 0.1635], ["Si", 0.5, 0.3333, 0.1635], ["Si", 0.6667, 0.6667, 0.1635], ["Si", 0.8333, 0.0, 0.1635], ["Si", 0.6667, 0.1667, 0.1635], ["Si", 0.8333, 0.5, 0.1635], ["Si", 0.0, 0.8333, 0.1635], ["Si", 0.0, 0.3333, 0.1635], ["C", 1.0, 0.5, 0.177], ["C", 0.1667, 0.8333, 0.177], ["C", 0.0, 0.0, 0.177], ["C", 0.1667, 0.3333, 0.177], ["C", 0.3333, 0.6667, 0.177], ["C", 0.3333, 0.1667, 0.177], ["C", 0.5, 0.5, 0.177], ["C", 0.6667, 0.8333, 0.177], ["C", 0.5, 1.0, 0.177], ["C", 0.6667, 0.3333, 0.177], ["C", 0.8333, 0.6667, 0.177], ["C", 0.8333, 0.1667, 0.177], ["Si", 1.0, 0.5, 0.218], ["Si", 0.1667, 0.8333, 0.218], ["Si", 0.0, 0.0, 0.218], ["Si", 0.1667, 0.3333, 0.218], ["Si", 0.3333, 0.6667, 0.218], ["Si", 0.3333, 0.1667, 0.218], ["Si", 0.5, 0.5, 0.218], ["Si", 0.6667, 0.8333, 0.218], ["Si", 0.5, 1.0, 0.218], ["Si", 0.6667, 0.3333, 0.218], ["Si", 0.8333, 0.6667, 0.218], ["Si", 0.8333, 0.1667, 0.218], ["C", 0.1667, 0.6667, 0.2317], ["C", 0.3333, 0.0, 0.2317], ["C", 0.1667, 0.1667, 0.2317], ["C", 0.3333, 0.5, 0.2317], ["C", 0.5, 0.8333, 0.2317], ["C", 0.5, 0.3333, 0.2317], ["C", 0.6667, 0.6667, 0.2317], ["C", 0.8333, 0.0, 0.2317], ["C", 0.6667, 0.1667, 0.2317], ["C", 0.8333, 0.5, 0.2317], ["C", 0.0, 0.8333, 0.2317], ["C", 0.0, 0.3333, 0.2317], ["H", 0.1667, 0.6667, 0.2548], ["H", 0.3333, 0.0, 0.2548], ["H", 0.1667, 0.1667, 0.2548], ["H", 0.3333, 0.5, 0.2548], ["H", 0.5, 0.8333, 0.2548], ["H", 0.5, 0.3333, 0.2548], ["H", 0.6667, 0.6667, 0.2548], ["H", 0.8333, 0.0, 0.2548], ["H", 0.6667, 0.1667, 0.2548], ["H", 0.8333, 0.5, 0.2548], ["H", 0.0, 0.8333, 0.2548], ["H", 0.0, 0.3333, 0.2548], ["O", 0.4671, 0.2917, 0.7524], ["O", 0.6355, 0.8082, 0.9648], ["O", 0.993, 0.1588, 0.6769], ["O", 0.9918, 0.4975, 0.628], ["Nb", 0.4447, 0.4431, 0.8345], ["O", 0.5167, 0.3587, 0.9164], ["Nb", 0.4077, 0.4055, 0.7352], ["Be", 0.6421, 0.2189, 0.6894], ["O", 0.8756, 0.668, 0.8901], ["O", 0.4921, 0.3508, 0.8076], ["O", 0.5492, 0.8965, 0.8483], ["O", 0.8487, 0.1726, 0.6271], ["O", 0.1731, 0.987, 0.8666], ["O", 0.7783, 0.1916, 0.7682], ["Nb", 0.5037, 0.548, 0.6679], ["O", 0.1121, 0.6451, 0.9185], ["Nb", 0.266, 0.7451, 0.7604], ["Nb", 0.8492, 0.0084, 0.7681], ["O", 0.7786, 0.2299, 0.6755], ["O", 0.9004, 0.5785, 0.816], ["O", 0.5019, 0.8264, 0.9101], ["O", 0.9545, 0.2974, 0.9098], ["O", 0.4888, 0.1302, 0.6779], ["Be", 0.0785, 0.0269, 0.9355], ["Nb", 0.5076, 0.6853, 0.9358], ["O", 0.27, 0.9051, 0.7375], ["O", 0.3646, 0.2937, 0.8618], ["Nb", 0.6858, 0.53, 0.8925], ["Be", 0.8426, 0.6831, 0.6638], ["Nb", 0.5622, 0.8423, 0.81], ["O", 0.6465, 0.8427, 0.7678], ["O", 0.557, 0.5914, 0.738], ["O", 0.7629, 0.0203, 0.8068], ["Nb", 0.826, 0.3449, 0.7425], ["O", 0.093, 0.7699, 0.7768], ["O", 0.0298, 0.8804, 0.9212], ["Nb", 0.0011, 0.0074, 0.6986], ["O", 0.3792, 0.0023, 0.9112], ["O", 0.3512, 0.6916, 0.629], ["Be", 0.5147, 0.8213, 0.6395], ["Nb", 0.4351, 0.9032, 0.8806], ["O", 0.8421, 0.1818, 0.9653], ["O", 0.9468, 0.9119, 0.7755], ["O", 0.1515, 0.5553, 0.7792], ["O", 0.1397, 0.7795, 0.9638], ["O", 0.7053, 0.2286, 0.8262], ["O", 0.1402, 0.3028, 0.6285], ["Be", 0.999, 0.1694, 0.6397], ["O", 0.7942, 0.4694, 0.9226], ["O", 0.1728, 0.9799, 0.6808], ["O", 0.6489, 0.1951, 0.923], ["O", 0.9744, 0.6529, 0.6741], ["Nb", 0.9658, 0.6973, 0.9319], ["O", 0.2064, 0.1611, 0.9169], ["Be", 0.5431, 0.7222, 0.7469], ["O", 0.9728, 0.0084, 0.6276], ["Nb", 0.329, 0.3388, 0.9402], ["Nb", 0.8536, 0.3142, 0.9367], ["O", 0.2763, 0.0889, 0.7852], ["O", 0.4711, 0.096, 0.8624], ["O", 0.4897, 0.4969, 0.6292], ["Nb", 0.3136, 0.1192, 0.8852], ["O", 0.3206, 0.6625, 0.9634], ["O", 0.6819, 0.5859, 0.6771], ["O", 0.676, 0.2988, 0.7189], ["Be", 0.9144, 0.2409, 0.6887], ["O", 0.0029, 0.8324, 0.7217], ["O", 0.8471, 0.6753, 0.9643], ["O", 0.3412, 0.15, 0.6283], ["O", 0.2526, 0.4099, 0.8234], ["O", 0.1873, 0.8539, 0.6282], ["O", 0.1876, 0.3356, 0.9652], ["O", 0.9548, 0.3338, 0.8132], ["O", 0.1248, 0.6351, 0.725], ["O", 0.3531, 0.504, 0.919], ["O", 0.4873, 0.507, 0.965], ["O", 0.666, 0.3378, 0.9667], ["Be", 0.4171, 0.2361, 0.7833], ["O", 0.3489, 0.2022, 0.9656], ["Be", 0.1012, 0.5061, 0.7057], ["O", 0.5117, 0.6537, 0.8146], ["O", 0.0191, 0.5071, 0.8656], ["Be", 0.1692, 0.6481, 0.9514], ["Be", 0.5087, 0.0622, 0.9352], ["O", 0.2695, 0.4025, 0.7598], ["Nb", 0.3373, 0.0113, 0.6543], ["O", 0.0233, 0.1894, 0.7777], ["Be", 0.9544, 0.6267, 0.7847], ["Be", 0.3047, 0.6797, 0.6638], ["Nb", 0.1336, 0.3798, 0.7923], ["Be", 0.1275, 0.6268, 0.8857], ["O", 0.4928, 0.9718, 0.6299], ["O", 0.4019, 0.8411, 0.7923], ["O", 0.6687, 0.8394, 0.6284], ["Nb", 0.1247, 0.7839, 0.7], ["O", 0.5982, 0.5646, 0.8591], ["O", 0.296, 0.824, 0.6768], ["O", 0.8339, 0.7088, 0.6295], ["O", 0.4746, 0.7092, 0.6719], ["O", 0.865, 0.0119, 0.7263], ["O", 0.0179, 0.0221, 0.9646], ["Nb", 0.1421, 0.964, 0.7595], ["Be", 0.8353, 0.8629, 0.6397], ["Be", 0.6292, 0.3327, 0.9346], ["O", 0.6835, 0.3109, 0.6292], ["O", 0.1534, 0.5472, 0.6748], ["Be", 0.6087, 0.224, 0.8506], ["O", 0.8662, 0.508, 0.7616], ["O", 0.3765, 0.3981, 0.6938], ["Nb", 0.8744, 0.4319, 0.8392], ["O", 0.9762, 0.3531, 0.7156], ["O", 0.2644, 0.7533, 0.8708], ["O", 0.1512, 0.0995, 0.7306], ["O", 0.7017, 0.3826, 0.864], ["O", 0.4948, 0.9969, 0.9641], ["Be", 0.0375, 0.5639, 0.6564], ["O", 0.3993, 0.7182, 0.7408], ["Be", 0.7698, 0.2455, 0.6424], ["O", 0.0064, 0.4957, 0.964], ["O", 0.8751, 0.8536, 0.6738], ["O", 0.6431, 0.6583, 0.9157], ["Be", 0.791, 0.1869, 0.8049]]}, "definitions": "The barrier for holes is the channel's valence edge less the insulator's, and that for electrons is the insulator's conduction edge less the channel's. By our own rule, the glass's valence edge passes over one filled level for every 20 anions, which in oxides usually puts it 0.2 to 0.7 eV under the highest, and with nitrogen can put it further. Its conduction edge passes over up to as many empty levels that are spread over fewer than ten atoms.", "run_times": ["r²SCAN and HSE06 on the channel's crystal (8 atoms): 8 s on 16 vCPUs (Intel Xeon).", "melt, quench and vibrations of the glass with PET-MAD, 6 runs (110 atoms): 2,568 to 3,094 s each on 4 vCPUs (AMD EPYC).", "r²SCAN relaxation of the glass in the DFT code, 6 runs (110 atoms): 156 to 408 s each on 16 vCPUs (AMD EPYC, Intel Xeon).", "levels of the glass in the DFT code, once with HSE06 and twice with dielectric-dependent PBE0, 6 runs (110 atoms): 236 to 438 s each on 16 vCPUs (AMD EPYC, Intel Xeon).", "melt and quench of the insulator on the channel with PET-MAD, 10 runs (290 atoms): 595 to 2,209 s each on 16 vCPUs (AMD EPYC, Intel Xeon).", "r²SCAN relaxation of the stack in the DFT code, 10 runs (386 atoms): 203 to 293 s each on 16 vCPUs (Intel Xeon)."]}